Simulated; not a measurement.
{"formula": "BaPa4O10", "space_group": "R-3m", "property": "magnetic ground state among collinear orders", "method": {"name": "r²SCAN", "program": "dft", "known_error": "On compounds of Ce, Yb and the actinides in our tests, it told rightly whether a magnet has a net moment or is an antiferromagnet in 29 of 41, and gave moments to 30 of 43 that have no magnetic order. Its competing phases and elements may have used any of our builds. Put on one zero, their energies agreed within 0.13 meV per atom in nine of ten, but about one magnetic run in fifty ended in another state."}, "notes": ["The moments are spins alone, and a site's is that within a sphere whose radius is about 0.4 of its atom's shortest bond.", "A label such as Pa1 counts that element's sites, in the structure's order.", "The values with spin–orbit coupling rest on a further run, with no atom moved and the spins started along c. All the others leave it out.", "The polarisation is averaged over about 0.1 eV.", "Few compounds of Pa have been made, so a missing competing phase is likelier than usual.", "A partly filled 5f shell has several states in r²SCAN, and a calculation can end in one that is up to 0.1 eV per atom above the lowest, with another gap and another ranking of the magnetic orders.", "The moments on protactinium are the spins alone, without the orbital moment, which opposes the spin and is usually as large or larger. The real moments on protactinium, and their order, may be quite different, or they may vanish.", "r²SCAN can give a metal moments that are too large, or that the real one lacks, and can choose the wrong order."], "caution": "Some of these results are doubtful; see the notes after them.", "values": {"magnetic_order": "ferromagnetic", "kind_of_order_is_decided_in_this_method": false, "net_moment_μB_per_formula_unit": 2.0, "magnetisation_T": 0.11, "site_moments_μB": {"Pa1": 0.64, "Pa2": 0.09}, "spin_polarisation_at_fermi_level_percent": 95, "whole_band_gap_of_the_insulating_spin_eV": 3.69, "with_spin_orbit": {"sizes_of_spin_moments_μB": {"Pa": {"from": 0.04, "to": 0.38}}, "net_spin_moment_μB_per_formula_unit": 1.18}, "without_it_on_the_same_k_points": {"sizes_of_spin_moments_μB": {"Pa": {"from": 0.09, "to": 0.64}}, "net_spin_moment_μB_per_formula_unit": 2.0}, "list_of_orders": [{"order": "parallel spins", "energy_meV_per_magnetic_atom": 0}, {"order": "spins opposed in none of the Pa1–Pa1 pairs at 3.86 Å and all at 13.25 Å", "energy_meV_per_magnetic_atom": 0.0}, {"order": "spins opposed in all of the Pa1–Pa1 pairs at 3.86 Å and all at 13.25 Å", "energy_meV_per_magnetic_atom": 16.0}, {"order": "spins opposed in 2/3 of the Pa1–Pa1 pairs at 3.86 Å and 2/3 at 13.25 Å (0.5 μB on Pa)", "energy_meV_per_magnetic_atom": 18.1}]}, "structure": {"cell": {"a": 3.919, "c": 48.521}, "sites": [["Ba", "3a", 0, 0, 0], ["Pa", "6c", 0, 0, 0.1988], ["Pa", "6c", 0, 0, 0.4033], ["O", "6c", 0, 0, 0.0608], ["O", "6c", 0, 0, 0.1506], ["O", "6c", 0, 0, 0.2456], ["O", "6c", 0, 0, 0.3614], ["O", "6c", 0, 0, 0.4523]], "relaxed_in": "r²SCAN", "starting_structure": "a guess, made by putting other elements into another crystal's structure, and relaxing or resizing it with learned potentials"}, "ground_state": {"method": "r²SCAN", "program": "dft", "energy_above_hull_meV_per_atom": 12}, "notes_on_the_results": {"notes": ["By their coarse meshes of k-points, the list's energies can be several meV off.", "The magnetic order is undecided, since the lowest states are too close to rank with confidence. One of them has opposed spins and no net moment, and the values are for another.", "No state is clearly lower than this one, of those found from 19 collinear starts. The list's distances and energies, per magnetic atom, are from rougher runs with fewer k-points, on one structure close to the final one. With the two compared states relaxed and with the full k-points, the best other state lies 0.1 meV per magnetic atom lower. That is so slight that parallel spins are shown by convention. The list leaves out further states, from +24 up. The atoms that count as magnetic here are half of the Pa.", "The ground state's Fermi level lies about 0.6 eV above a gap of about 2.9 eV, with 2 electrons between them for every 15 atoms. It is a half-metal, with its gap in the minority spin. r²SCAN puts the filled 5f levels of protactinium too high and the empty ones too low, which can close a gap, and then makes its magnetic order and spin polarisation unreliable. Such salts are usually insulators, so the real crystal may well have a gap.", "Spin–orbit coupling takes the ground state's density of states at the Fermi level from 0.32 to 0.50 per eV per atom. So large a change may come from a sharp peak, and is then unreliable."]}}